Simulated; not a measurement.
{"series": "dissociative adsorption, as the site changes (reaction: SiH₃Cl(g) → SiH₂Cl* + H*; crystal: Si; face: (001)-2×1; cover of the other sites: none; site's atoms: Si and Ge)", "what_changes": "the site", "about": "These values are gathered from the members' own records, and the series may have further members that aren't given here. A pair of members is compared in the methods that have both. The methods disagree on it if two put it in opposite orders, each by more than any stated margin, and it's otherwise too close to tell if one is within that margin. Signs are counted likewise. A percentage is null where the mean size is within the margin. Agreement between methods doesn't show that they're right.", "quantities": [{"quantity": "the barrier from the lowest earlier minimum on the surface to the saddle, in eV", "methods_and_checks": ["Plane-wave PAW DFT on slabs in the DFT code, with no zero-point terms. A learned potential proposed the structures, r²SCAN+rVV10 converged them, and any other method is a single point on those. This sort of step missed our check against measurements. Against 3 measured activation energies of hydrides' and HCl's sticking on Si(001) and Ge(001), with zero-point terms added and the lowest of our mechanisms for each, r²SCAN+rVV10 was off by 0.33 eV on average (98% of their mean size), and too low in each. On the same structures the error was 0.26 eV (77%) in HSE06-D3(BJ), 0.21 eV (62%) in rev-vdW-DF2, 0.19 eV (57%) in RPBE. An apparent activation energy of sticking is only a rough measure of the saddle's energy from the gas. RPBE has no dispersion term, so can put a state that dispersion binds, as it does a large adsorbed molecule, far too high. The methods' agreement is therefore also counted without it."], "members": [{"member": "at neighbouring atoms of two dimers in one row (bare Si and bare Ge)", "note": "Its own record lists a doubt.", "r²SCAN+rVV10": 0.45, "HSE06-D3(BJ)": 0.56, "rev-vdW-DF2": 0.5, "RPBE": 0.37}, {"member": "at the two atoms of one dimer (bare Si and bare Ge)", "r²SCAN+rVV10": 0.25, "HSE06-D3(BJ)": 0.31, "rev-vdW-DF2": 0.34, "RPBE": 0.36}], "agreement": {"margin": 0.03, "all methods but RPBE": {"on_each_member's_sign": {"agree": 2, "disagree": 0}, "on_each_pair's_order": {"agree": 1, "disagree": 0}}, "all methods": {"on_each_member's_sign": {"agree": 2, "disagree": 0}, "on_each_pair's_order": {"agree": 0, "disagree": 0, "too_close_to_tell": 1}}, "HSE06-D3(BJ) against r²SCAN+rVV10": {"on_each_member's_sign": {"agree": 2, "disagree": 0}, "on_each_pair's_order": {"agree": 1, "disagree": 0}, "mean_difference": 0.085, "mean_absolute_difference_as_percent_of_the_mean_size": 24.3, "mean_absolute_difference_in_changes_between_members_as_percent_of_their_mean_size": 25.0}, "rev-vdW-DF2 against r²SCAN+rVV10": {"on_each_member's_sign": {"agree": 2, "disagree": 0}, "on_each_pair's_order": {"agree": 1, "disagree": 0}, "mean_difference": 0.07, "mean_absolute_difference_as_percent_of_the_mean_size": 20.0, "mean_absolute_difference_in_changes_between_members_as_percent_of_their_mean_size": 20.0}, "RPBE against r²SCAN+rVV10": {"on_each_member's_sign": {"agree": 2, "disagree": 0}, "on_each_pair's_order": {"agree": 0, "disagree": 0, "too_close_to_tell": 1}, "mean_difference": 0.015, "mean_absolute_difference_as_percent_of_the_mean_size": 27.1, "mean_absolute_difference_in_changes_between_members_as_percent_of_their_mean_size": 95.0}}}, {"quantity": "the largest rise on the whole way from the reactants to the products, any desorption included, in eV", "methods_and_checks": ["Plane-wave PAW DFT on slabs in the DFT code, with no zero-point terms. A learned potential proposed the structures, r²SCAN+rVV10 converged them, and any other method is a single point on those. This sort of step missed our check against measurements. Against 3 measured activation energies of hydrides' and HCl's sticking on Si(001) and Ge(001), with zero-point terms added and the lowest of our mechanisms for each, r²SCAN+rVV10 was off by 0.33 eV on average (98% of their mean size), and too low in each. On the same structures the error was 0.26 eV (77%) in HSE06-D3(BJ), 0.21 eV (62%) in rev-vdW-DF2, 0.19 eV (57%) in RPBE. An apparent activation energy of sticking is only a rough measure of the saddle's energy from the gas. RPBE has no dispersion term, so can put a state that dispersion binds, as it does a large adsorbed molecule, far too high. The methods' agreement is therefore also counted without it."], "members": [{"member": "at neighbouring atoms of two dimers in one row (bare Si and bare Ge)", "note": "Its own record lists a doubt.", "r²SCAN+rVV10": 0.45, "HSE06-D3(BJ)": 0.56, "rev-vdW-DF2": 0.5, "RPBE": 0.52}, {"member": "at the two atoms of one dimer (bare Si and bare Ge)", "r²SCAN+rVV10": 0.25, "HSE06-D3(BJ)": 0.31, "rev-vdW-DF2": 0.34, "RPBE": 0.36}], "agreement": {"margin": 0.03, "all methods but RPBE": {"on_each_member's_sign": {"agree": 2, "disagree": 0}, "on_each_pair's_order": {"agree": 1, "disagree": 0}}, "all methods": {"on_each_member's_sign": {"agree": 2, "disagree": 0}, "on_each_pair's_order": {"agree": 1, "disagree": 0}}, "HSE06-D3(BJ) against r²SCAN+rVV10": {"on_each_member's_sign": {"agree": 2, "disagree": 0}, "on_each_pair's_order": {"agree": 1, "disagree": 0}, "mean_difference": 0.085, "mean_absolute_difference_as_percent_of_the_mean_size": 24.3, "mean_absolute_difference_in_changes_between_members_as_percent_of_their_mean_size": 25.0}, "rev-vdW-DF2 against r²SCAN+rVV10": {"on_each_member's_sign": {"agree": 2, "disagree": 0}, "on_each_pair's_order": {"agree": 1, "disagree": 0}, "mean_difference": 0.07, "mean_absolute_difference_as_percent_of_the_mean_size": 20.0, "mean_absolute_difference_in_changes_between_members_as_percent_of_their_mean_size": 20.0}, "RPBE against r²SCAN+rVV10": {"on_each_member's_sign": {"agree": 2, "disagree": 0}, "on_each_pair's_order": {"agree": 1, "disagree": 0}, "mean_difference": 0.09, "mean_absolute_difference_as_percent_of_the_mean_size": 25.7, "mean_absolute_difference_in_changes_between_members_as_percent_of_their_mean_size": 20.0}}}, {"quantity": "the saddle's energy from the gas, in eV", "methods_and_checks": ["Plane-wave PAW DFT on slabs in the DFT code, with no zero-point terms. A learned potential proposed the structures, r²SCAN+rVV10 converged them, and any other method is a single point on those. This sort of step missed our check against measurements. Against 3 measured activation energies of hydrides' and HCl's sticking on Si(001) and Ge(001), with zero-point terms added and the lowest of our mechanisms for each, r²SCAN+rVV10 was off by 0.33 eV on average (98% of their mean size), and too low in each. On the same structures the error was 0.26 eV (77%) in HSE06-D3(BJ), 0.21 eV (62%) in rev-vdW-DF2, 0.19 eV (57%) in RPBE. An apparent activation energy of sticking is only a rough measure of the saddle's energy from the gas. RPBE has no dispersion term, so can put a state that dispersion binds, as it does a large adsorbed molecule, far too high. The methods' agreement is therefore also counted without it."], "members": [{"member": "at neighbouring atoms of two dimers in one row (bare Si and bare Ge)", "note": "Its own record lists a doubt.", "r²SCAN+rVV10": -0.03, "HSE06-D3(BJ)": -0.05, "rev-vdW-DF2": 0.03, "RPBE": 0.52}, {"member": "at the two atoms of one dimer (bare Si and bare Ge)", "r²SCAN+rVV10": -0.25, "HSE06-D3(BJ)": -0.29, "rev-vdW-DF2": -0.09, "RPBE": 0.36}], "agreement": {"margin": 0.03, "all methods but RPBE": {"on_each_member's_sign": {"agree": 1, "disagree": 0, "too_close_to_tell": 1}, "on_each_pair's_order": {"agree": 1, "disagree": 0}}, "all methods": {"on_each_member's_sign": {"agree": 0, "disagree": 2}, "on_each_pair's_order": {"agree": 1, "disagree": 0}}, "HSE06-D3(BJ) against r²SCAN+rVV10": {"on_each_member's_sign": {"agree": 1, "disagree": 0, "too_close_to_tell": 1}, "on_each_pair's_order": {"agree": 1, "disagree": 0}, "mean_difference": -0.03, "mean_absolute_difference_as_percent_of_the_mean_size": 21.4, "mean_absolute_difference_in_changes_between_members_as_percent_of_their_mean_size": 9.1}, "rev-vdW-DF2 against r²SCAN+rVV10": {"on_each_member's_sign": {"agree": 1, "disagree": 0, "too_close_to_tell": 1}, "on_each_pair's_order": {"agree": 1, "disagree": 0}, "mean_difference": 0.11, "mean_absolute_difference_as_percent_of_the_mean_size": 78.6, "mean_absolute_difference_in_changes_between_members_as_percent_of_their_mean_size": 45.5}, "RPBE against r²SCAN+rVV10": {"on_each_member's_sign": {"agree": 0, "disagree": 1, "too_close_to_tell": 1}, "on_each_pair's_order": {"agree": 1, "disagree": 0}, "mean_difference": 0.58, "mean_absolute_difference_as_percent_of_the_mean_size": 414.3, "mean_absolute_difference_in_changes_between_members_as_percent_of_their_mean_size": 27.3}}}, {"quantity": "the adsorption energy, in eV", "methods_and_checks": ["Plane-wave PAW DFT on slabs in the DFT code, with no zero-point terms. A learned potential proposed the structures, r²SCAN+rVV10 converged them, and any other method is a single point on those. This sort of step missed our check against measurements. Against 3 measured activation energies of hydrides' and HCl's sticking on Si(001) and Ge(001), with zero-point terms added and the lowest of our mechanisms for each, r²SCAN+rVV10 was off by 0.33 eV on average (98% of their mean size), and too low in each. On the same structures the error was 0.26 eV (77%) in HSE06-D3(BJ), 0.21 eV (62%) in rev-vdW-DF2, 0.19 eV (57%) in RPBE. An apparent activation energy of sticking is only a rough measure of the saddle's energy from the gas. RPBE has no dispersion term, so can put a state that dispersion binds, as it does a large adsorbed molecule, far too high. The methods' agreement is therefore also counted without it."], "members": [{"member": "at neighbouring atoms of two dimers in one row (bare Si and bare Ge)", "note": "Its own record lists a doubt.", "r²SCAN+rVV10": -0.48, "HSE06-D3(BJ)": -0.61, "rev-vdW-DF2": -0.46, "RPBE": 0.15}, {"member": "at the two atoms of one dimer (bare Si and bare Ge)", "r²SCAN+rVV10": -0.5, "HSE06-D3(BJ)": -0.59, "rev-vdW-DF2": -0.42, "RPBE": 0.0}], "agreement": {"margin": 0.03, "all methods but RPBE": {"on_each_member's_sign": {"agree": 2, "disagree": 0}, "on_each_pair's_order": {"agree": 0, "disagree": 0, "too_close_to_tell": 1}}, "all methods": {"on_each_member's_sign": {"agree": 0, "disagree": 1, "too_close_to_tell": 1}, "on_each_pair's_order": {"agree": 0, "disagree": 1}}, "HSE06-D3(BJ) against r²SCAN+rVV10": {"on_each_member's_sign": {"agree": 2, "disagree": 0}, "on_each_pair's_order": {"agree": 0, "disagree": 0, "too_close_to_tell": 1}, "mean_difference": -0.11, "mean_absolute_difference_as_percent_of_the_mean_size": 22.4, "mean_absolute_difference_in_changes_between_members_as_percent_of_their_mean_size": null}, "rev-vdW-DF2 against r²SCAN+rVV10": {"on_each_member's_sign": {"agree": 2, "disagree": 0}, "on_each_pair's_order": {"agree": 0, "disagree": 0, "too_close_to_tell": 1}, "mean_difference": 0.05, "mean_absolute_difference_as_percent_of_the_mean_size": 10.2, "mean_absolute_difference_in_changes_between_members_as_percent_of_their_mean_size": null}, "RPBE against r²SCAN+rVV10": {"on_each_member's_sign": {"agree": 0, "disagree": 1, "too_close_to_tell": 1}, "on_each_pair's_order": {"agree": 0, "disagree": 0, "too_close_to_tell": 1}, "mean_difference": 0.565, "mean_absolute_difference_as_percent_of_the_mean_size": 115.3, "mean_absolute_difference_in_changes_between_members_as_percent_of_their_mean_size": null}}}, {"quantity": "the reaction energy, in eV", "methods_and_checks": ["Plane-wave PAW DFT on slabs in the DFT code, with no zero-point terms. A learned potential proposed the structures, r²SCAN+rVV10 converged them, and any other method is a single point on those. This sort of step missed our check against measurements. Against 3 measured activation energies of hydrides' and HCl's sticking on Si(001) and Ge(001), with zero-point terms added and the lowest of our mechanisms for each, r²SCAN+rVV10 was off by 0.33 eV on average (98% of their mean size), and too low in each. On the same structures the error was 0.26 eV (77%) in HSE06-D3(BJ), 0.21 eV (62%) in rev-vdW-DF2, 0.19 eV (57%) in RPBE. An apparent activation energy of sticking is only a rough measure of the saddle's energy from the gas. RPBE has no dispersion term, so can put a state that dispersion binds, as it does a large adsorbed molecule, far too high. The methods' agreement is therefore also counted without it."], "members": [{"member": "at neighbouring atoms of two dimers in one row (bare Si and bare Ge)", "note": "Its own record lists a doubt.", "r²SCAN+rVV10": -1.95, "HSE06-D3(BJ)": -2.0, "rev-vdW-DF2": -1.49, "RPBE": -0.93}, {"member": "at the two atoms of one dimer (bare Si and bare Ge)", "r²SCAN+rVV10": -2.04, "HSE06-D3(BJ)": -2.13, "rev-vdW-DF2": -1.76, "RPBE": -1.25}], "agreement": {"margin": 0.03, "all methods but RPBE": {"on_each_member's_sign": {"agree": 2, "disagree": 0}, "on_each_pair's_order": {"agree": 1, "disagree": 0}}, "all methods": {"on_each_member's_sign": {"agree": 2, "disagree": 0}, "on_each_pair's_order": {"agree": 1, "disagree": 0}}, "HSE06-D3(BJ) against r²SCAN+rVV10": {"on_each_member's_sign": {"agree": 2, "disagree": 0}, "on_each_pair's_order": {"agree": 1, "disagree": 0}, "mean_difference": -0.07, "mean_absolute_difference_as_percent_of_the_mean_size": 3.5, "mean_absolute_difference_in_changes_between_members_as_percent_of_their_mean_size": 44.4}, "rev-vdW-DF2 against r²SCAN+rVV10": {"on_each_member's_sign": {"agree": 2, "disagree": 0}, "on_each_pair's_order": {"agree": 1, "disagree": 0}, "mean_difference": 0.37, "mean_absolute_difference_as_percent_of_the_mean_size": 18.5, "mean_absolute_difference_in_changes_between_members_as_percent_of_their_mean_size": 200.0}, "RPBE against r²SCAN+rVV10": {"on_each_member's_sign": {"agree": 2, "disagree": 0}, "on_each_pair's_order": {"agree": 1, "disagree": 0}, "mean_difference": 0.905, "mean_absolute_difference_as_percent_of_the_mean_size": 45.4, "mean_absolute_difference_in_changes_between_members_as_percent_of_their_mean_size": 255.6}}}]}